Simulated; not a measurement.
{"formula": "MgSi", "space_group": "P2_1/m", "property": "band gap", "method": {"name": "HSE06, without phonons or spin–orbit coupling", "program": "dft", "known_error": "In our tests HSE06 closed several narrow gaps, of up to 0.3 eV, and an optical one of 0.75 eV. A zero can also be false where the real crystal has a lower symmetry."}, "structure": {"cell": {"a": 5.167, "b": 3.609, "c": 12.274, "beta": 97.36}, "sites": [["Mg", "2e", 0.0384, 0.25, 0.2777], ["Mg", "2e", 0.2524, 0.25, 0.9437], ["Mg", "2e", 0.425, 0.25, 0.6111], ["Si", "2e", 0.5209, 0.25, 0.2092], ["Si", "2e", 0.7336, 0.25, 0.8738], ["Si", "2e", 0.8959, 0.25, 0.5389]], "relaxed_in": "r²SCAN", "starting_structure": "a calculated one from the Open Quantum Materials Database"}, "values": {"band_gap_eV": 0.0}, "ground_state": {"method": "r²SCAN", "program": "dft", "energy_above_hull_meV_per_atom": 120, "band_gap_eV": 0.0, "magnetic_order": "none"}, "run_times": {"this_property": ["HSE06 single point with band energies (12 atoms, 72 k-points, bands at 8 k-points): 2.0 min on 16 vCPUs (AMD EPYC)."]}}